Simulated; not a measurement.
{"formula": "Sr3Sb2", "space_group": "P-3m1", "property": "band gap under pressure", "method": {"name": "r²SCAN+rVV10, from cells of slightly less and more volume with the shape and atoms relaxed, at 0 K", "program": "dft", "known_error": "In our tests of r²SCAN on nine mostly stiff crystals without moments, the gap's dE/d ln V was on average 1.0 eV from the measured one and its dE/dP 7 meV per GPa, though a soft crystal's error per GPa can be many times that."}, "notes": ["The slopes leave out spin–orbit coupling, which can change them.", "The remaining notes are on the crystal's structure and ground state.", "Without spin–orbit coupling, a narrow gap in r²SCAN+rVV10 of a compound of Sb, Te, Hg or Tl can be too wide as well as too narrow."], "caution": "Some of these results are doubtful; see the notes after them.", "structure": {"cell": {"a": 5.556, "c": 7.133}, "sites": [["Sr", "1a", 0, 0, 0], ["Sr", "2d", "1/3", "2/3", 0.3134], ["Sb", "2d", "1/3", "2/3", 0.7862]], "relaxed_in": "r²SCAN+rVV10", "starting_structure": "a calculated one from the Alexandria database"}, "values": {"gap_slope_with_pressure_meV_per_GPa": -112, "gap_slope_with_log_volume_eV": 3.42, "least_direct_gap_slope_with_log_volume_eV": -0.46, "hydrostatic_bulk_modulus_GPa": 30.6}, "ground_state": {"method": "r²SCAN+rVV10", "program": "dft", "energy_above_hull_meV_per_atom": 26, "band_gap_eV": 0.73, "band_gap_with_spin_orbit_eV": 0.7, "magnetic_order": "none"}, "notes_on_the_results": {"notes": ["With 2% less and more volume (steps of 0.02 in ln V), and the shape and atoms relaxed, the pressure changes by +0.65 and −0.57 GPa, which is a bulk modulus of 30.6 GPa. Each 1% of volume changes a by 0.17% and c by 0.66%.", "The r²SCAN+rVV10 gap changes by −69 meV when squeezed and by +68 meV when stretched, so dE/d ln V is 3.42 eV and dE/dP is −112.0 meV per GPa.", "The least direct gap changes by +7 meV when squeezed and by −11 meV when stretched, so its dE/d ln V is −0.46 eV and its dE/dP is 15.0 meV per GPa.", "A slope of under 1 eV in the volume is within the method's error, so even its sign is unsure.", "The remaining notes are on the crystal's structure and ground state.", "The crystal's relaxation began in space group C2/m with 15 atoms in the primitive cell, and ended within 0.03 Å of the higher symmetry of space group P-3m1.", "The crystal lies 26 meV per atom above another structure of this formula, one built by analogy with a form of Ca₂CdSb₂, in space group Pnma."]}, "run_times": {"this_property": ["r²SCAN+rVV10 relaxation in a fixed cell, 7 runs (5 atoms, 288 k-points): from 5 s (1 step) to 11 s (4 steps) on 16 vCPUs (Intel Xeon), summing to 53 s.", "r²SCAN+rVV10 single point with band energies, 3 runs (5 atoms, 144 k-points, bands at 30 k-points): 12 s each on 4 vCPUs (Intel Xeon), summing to 36 s.", "Together these used 17 vCPU-minutes."]}}